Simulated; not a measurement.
{"formula": "Na3Cu(CO3)(PO4)", "space_group": "P2_1/m", "property": "Bader charges", "method": {"name": "r²SCAN+U (U = 3 eV on Cu), with Bader's analysis of the density", "program": "our DFT code", "known_error": "In our tests on over 100 crystals, our DFT code's and VASP's mean charges of an element differed by 0.01 e in the median, and by about 0.3 e at most, in perchlorates, where our DFT code's match a calculation with all the electrons."}, "notes": ["Sites are numbered by element in the order of the structure's list, and are given only where an element's atoms differ by 0.05 e or more.", "A Bader charge is not an oxidation state: in a salt it's usually smaller, and in an alloy it also counts how the atoms share the space.", "Our own script averages the atoms' charges, and gives any maximum of the density on a bond between two like atoms of a non-metal or metalloid to those atoms.", "The remaining notes are on the crystal's structure and ground state.", "In our tests on ten oxides and oxychlorides of divalent Cu, the gap in r²SCAN with a U missed measured ones by 0.4 eV on average, and was from 1.0 too narrow to 0.4 too wide.", "r²SCAN+U can choose the wrong magnetic order, or give one to a crystal that really has none."], "values": {"mean_charges_e": {"Na": 0.89, "Cu": 1.29, "C": 2.34, "P": 3.86, "O": -1.45}, "charges_of_unlike_sites_e": {"O1": -1.58, "O2": -1.35, "O3": -1.52, "O4": -1.37, "O5": -1.27, "O6": -1.54}, "mean_basin_volumes_Å3": {"Na": 8.3, "Cu": 9.7, "C": 3.4, "P": 2.8, "O": 15.4}}, "structure": {"cell": {"a": 5.124, "b": 6.45, "c": 8.995, "beta": 91.21}, "sites": [["Na", "2e", 0.2237, 0.25, 0.0896], ["Na", "4f", 0.2434, 0.4993, 0.7389], ["Cu", "2e", 0.7727, 0.25, 0.6431], ["C", "2e", 0.7178, 0.25, 0.9404], ["P", "2e", 0.3181, 0.25, 0.4195], ["O", "2e", 0.1845, 0.25, 0.5684], ["O", "2e", 0.4861, 0.25, 0.8864], ["O", "2e", 0.6204, 0.25, 0.4437], ["O", "2e", 0.7628, 0.25, 0.0815], ["O", "2e", 0.9165, 0.25, 0.8523], ["O", "4f", 0.2448, 0.06, 0.3214]], "relaxed_in": "r²SCAN+U (U = 3 eV on Cu)", "starting_structure": "a calculated one from the Materials Project"}, "ground_state": {"method": "r²SCAN+U", "program": "our DFT code", "energy_above_hull_meV_per_atom": 0, "magnetic_order": "antiferromagnetic"}, "run_times": {"this_property": ["Our DFT code, r²SCAN+U single point with Bader charges (52 atoms, 60 k-points, spin-polarised): 50 s on 16 vCPUs (AMD EPYC)."]}}